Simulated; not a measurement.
{"formula": "ZrVSi", "space_group": "P4/nmm", "property": "electron–phonon coupling and superconductivity", "method": {"name": "An attempt at harmonic phonons and their coupling to the electrons by linear response in r²SCAN, without spin–orbit coupling, and then at the isotropic Eliashberg equations, with an assumed μ* of 0.13, the conventional value (arXiv:cond-mat/9604124), which we take at the phonons' root mean square energy", "program": "dft", "known_error": "In our tests on 39 superconductors it gave 0.3 to 5.5 times the measured transition temperature, and typically 1.3 times, on 20 its λ was typically 1.5 times the value inferred from experiment, and a few metals that hardly superconduct, or don't, got transitions of up to 12 K."}, "notes": ["The DFT code relaxed the crystal again in r²SCAN, where its volume is the same. Linear response gave its harmonic phonons and their coupling to the electrons, on a mesh that stands for a supercell 11 Å wide. The electrons' smearing of 0.4 eV, with which the phonons were calculated, can hide a weak charge-density wave. For the sums over the Fermi surface, the phonons and their coupling were interpolated onto a much denser mesh."], "caution": "Some of these results are doubtful; see the notes after them.", "values": {"electron_phonon_coupling_lambda": null, "superconducting_temperature_K": null}, "structure": {"origin_choice": 2, "cell": {"a": 3.678, "c": 7.233}, "sites": [["Zr", "2c", 0.25, 0.25, 0.3591], ["V", "2a", 0.75, 0.25, 0], ["Si", "2c", 0.25, 0.25, 0.756]], "relaxed_in": "r²SCAN", "starting_structure": "a measured one from the Crystallography Open Database"}, "ground_state": {"method": "r²SCAN", "program": "dft", "energy_above_hull_meV_per_atom": 0, "magnetic_order": "antiferromagnetic", "kind_of_order_is_decided_in_this_method": false}, "notes_on_the_results": {"notes": ["No value is given. The ground state has moments, which a run in PBEsol didn't keep, and this calculation is of the crystal without them.", "The run's numbers follow all the same. They may be far off.", "Coupling: λ = 0.21, with 0.41 states per eV per atom at r²SCAN's Fermi level. The phonons that couple have a logarithmic mean of 25.6 meV and a root mean square of 29.9 meV, so λ⟨ω²⟩ = 186 meV². That product goes inversely as the mass of the atoms that move, so it weighs light atoms most, and compares the strength of scattering only between crystals of like masses. The highest phonon is 48.3 meV.", "Phonons under 27.0 meV give half of λ. By wavevector, the 35% of the zone that couples most strongly gives half. The three lowest of the 18 branches give 23%. By the atoms that move, Zr gives 0.07, V gives 0.10 and Si gives 0.04.", "Transition: the isotropic Eliashberg equations give none down to 0.1 K with an assumed repulsion of μ* = 0.13, or even 0.10.", "The coupling makes the electrons 1 + λ = 1.21 times as heavy, and with that their heat capacity over the temperature is γ = 3.54 mJ/(mol K²) per formula unit. The bands alone give a plasma energy of E = 3.7 eV and a Fermi speed of v = 0.45 × 10⁶ m/s, in the mean over directions. With no isotropic transition, no gap, penetration depth or coherence length is given.", "With an eighth of the points on the mesh for the Fermi surface, λ comes out 6% lower. That is usually mostly the coarser mesh's own error, and no error bar. The full mesh's density of states is within 3% of the converged one. The phonons' own mesh wasn't refined. At q = (0.5, 0, 0), q = (0.5, 0, 0.5), q = (0.5, 0.5, 0) and q = (0.5, 0.5, 0.5) in the reciprocal axes of the cell that is given, where a distortion would double the primitive cell, the phonons are merely interpolated, so an instability there could be missed.", "The remaining notes are on the crystal's structure and ground state.", "The magnetic order is undecided, since the lowest states are too close to rank with confidence. Only some starts reach its moments, and DFT often gives such a metal moments that the real one lacks, so this one's may not be real."]}, "run_times": {"this_property": ["r²SCAN single point, 2 runs (6 atoms): 5 s (100 k-points) and 10 s (968 k-points) on 4 vCPUs (AMD EPYC).", "r²SCAN relaxation (6 atoms, 384 k-points, 3 steps): 9 s on 4 vCPUs (AMD EPYC).", "r²SCAN DFPT electron–phonon coupling with its ground state, Boltzmann resistivity and Eliashberg equations (6 atoms, 486 k-points, 18-point q-mesh, 9,216-point fine k- and q-mesh): 29 min on 60 vCPUs (Intel Xeon).", "Together these used 29 vCPU-hours."]}}